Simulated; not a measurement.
{"formula": "BP", "space_group": "F-43m", "property": "point defect", "of": {"defect": "N on P's site"}, "method": {"name": "r²SCAN supercell at one k-point, searched from several starting structures in PBEsol, corrected for its size, and set against HSE06's band edges, with the energies of the states that are stable or nearly so from a larger supercell of 128 atoms", "program": "VASP 6.6.1, with our DFT code for the band edges and the permittivity, and pydefect 0.10.1 for the correction", "known_error": "This sort of defect wasn't checked systematically, but donors' levels deeper than 0.1 eV were 0.4 eV from measured ones on average, and anion vacancies' 0.6 eV; formation energies were 0.5 eV off for Schottky and Frenkel pairs, nearly all in halides, and a like calculation of neutral oxygen vacancies was 0.8 eV off; those tests had no larger supercell."}, "notes": ["N₂ is taken as no richer than at 1000 K and 1 bar, and all else is at 0 K.", "The remaining notes are on the crystal's structure and ground state.", "The gap in r²SCAN is typically 20 to 30% too narrow, by our tests."], "caution": "Some of these results are doubtful; see the notes after them.", "structure": {"cell": {"a": 4.537}, "sites": [["B", "4a", 0, 0, 0], ["P", "4c", 0.25, 0.25, 0.25]], "relaxed_in": "r²SCAN", "starting_structure": "a measured one from the Crystallography Open Database"}, "values": {"host_band_gap_eV": 1.96, "stable_charges": [0], "transition_levels": [], "formation_energy_with_fermi_level_at_valence_band_top_eV": {"0": 3.09, "-1": 5.92}, "formation_energy_with_fermi_level_in_mid_gap_eV": 3.09, "growth_for_these_energies": {"favours_the_defect": "most", "chemical_potentials_from_elements_at_0_K_eV": {"N": -1.79, "P": 0.0}, "in_equilibrium_with": ["solid BN from the Materials Project"]}}, "ground_state": {"method": "r²SCAN", "program": "our DFT code", "energy_above_hull_meV_per_atom": 0, "magnetic_order": "none"}, "notes_on_the_results": {"notes": ["Charges from +2 to −2 were calculated, in a supercell of 54 atoms whose images lie 9.6 Å apart. There, at one mean-value k-point, away from Γ, VASP relaxed 14 defect structures with PBEsol, and then, with r²SCAN, the best at each charge that the defect held. A relaxation stops, often at its first step in the second functional, once it is predicted to gain under 4 meV more in the first or 8 meV in the second, and that gain is counted. One that runs out of steps may have up to 50 meV left. The size correction (after Kumagai and Oba) uses a static permittivity of 8.8.", "Aligned by the mean electrostatic potential, HSE06's valence-band top lies 0.39 eV below r²SCAN's, and its conduction-band bottom 0.13 eV above r²SCAN's, whose gap is 1.44 eV with the supercell's settings. Unless it is said below, a deep level stays put while those edges move, so its depth changes by that edge's shift.", "With r²SCAN, VASP also relaxed the states that are stable or nearly so in a larger supercell, of 128 atoms whose images lie 12.8 Å apart, and corrected them likewise. That changed their energies by −0.17 eV at 0. The results include those changes, while the structures and any other state's energy are the first cell's. Counting from the valence-band top, the first cell alone gave no level in the gap. A still larger cell might move the formation energy by up to as much again, either way.", "The defect is neutral at every Fermi level, with no level in the gap.", "At a charge of 0, it has 4 B at 1.70 to 1.73 Å, where P had 4 B at 1.96 Å.", "With the Fermi level at the valence-band top, the formation energy is 8.95 eV at a charge of −2. By these runs that charge is never stable, and in a larger cell the defect may not keep it.", "At a charge of −1, where it isn't stable, the last carriers may be the band's own, which only so small a cell holds near the defect. An electron that might trap itself beside it wasn't sought. Only the nearest neighbours are listed, so longer bonds may be left out."]}, "run_times": {"this_property": ["Our DFT code, r²SCAN single point (2 atoms, 7×7×7 k-mesh): 2 s on 4 vCPUs (AMD EPYC).", "Our DFT code, HSE06 single point with band energies (2 atoms, 9×9×9 k-mesh, bands at 3 k-points): 10 s on 16 vCPUs (AMD EPYC).", "Our DFT code, r²SCAN single point with band energies (2 atoms, 9×9×9 k-mesh, bands at 4 k-points): 2 s on 4 vCPUs (AMD EPYC).", "Our DFT code, r²SCAN DFPT Γ-point phonons, permittivity and Born charges with their ground state (2 atoms, 7×7×7 k-mesh, 7×7×7 k-mesh for the density and further k-points of its own for the field's response): 4 s on 4 vCPUs (AMD EPYC).", "pydefect, finite-size charge corrections, 15 runs: 2 to 3 s each on 4 vCPUs (AMD EPYC), summing to 34 s.", "Its runs, timed or not, include those on the perfect crystal, and any on an element, but not those behind its hull of competing phases."]}}